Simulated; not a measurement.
{"formula": "Ta2O5", "space_group": "C2/c", "property": "orbital make-up of the electronic states", "method": {"name": "r²SCAN, with Löwdin's projections of the states", "program": "our DFT code", "known_error": "In our tests on 61 crystals, our DFT code and VASP agreed within 0.05 eV on a centre and 1 point on a share nine times in ten, but another choice of orbitals often changes a share by 10 to 60% of itself, and typically moves a centre by 0.1 eV, or by 0.3 for an early metal's d and 0.7 for a metal's p."}, "notes": ["Our DFT code projects the states on free atoms' orbitals, made orthogonal by Löwdin's method, and our own script averages over energy, so counts and shares are approximate.", "A shell's centre is the mean energy of the middle 80% of its filled states, over all its element's atoms, and its marks are the means around their 10% and 90% points. Its count includes its share of the bonds, so a formally empty shell has one too.", "What a shell has below the lowest energy that is counted, as in the 2s bands of N, O and F, is left out, so its count can be short.", "Energies are from the valence-band top, and states are counted down to −12 eV. A shell may have gaps between its marks, so its centre is a mean and needn't be a level. Weight in a distant band can pull a mark far out, and the centre too.", "The shares of the highest filled and the lowest empty state are means over any states that are degenerate with them. Those within 0.3 eV can differ, since a flatter band nearby can outweigh that state.", "The rest of the states lies in shells that aren't named, such as most elements' outer s, or in no orbital, as between the atoms. Most metals' empty p shells aren't projected on, so their neighbours' counts and shares take in part of that weight.", "These states are calculated without spin–orbit coupling, which would split Ta 5d.", "The remaining notes are on the crystal's structure and ground state.", "In a wide-gap oxide of Ti, V, Nb, Ta, Mo or W, the gap in r²SCAN is typically 0 to 15% below the measured edge of absorption, by our tests."], "values": {"filled_shells": {"Ta 5d": {"electrons_per_atom": 2.3, "centre_eV": -3.71, "lower_mark_eV": -5.3, "upper_mark_eV": -1.5}, "O 2p": {"electrons_per_atom": 4.9, "centre_eV": -2.45, "lower_mark_eV": -4.9, "upper_mark_eV": -0.5}}, "shares_within_0.3_eV_of_the_valence_band_top_percent": {"O 2p": 97, "Ta 5d": 2, "the rest": 1}, "shares_within_0.3_eV_of_the_conduction_band_bottom_percent": {"Ta 5d": 88, "O 2p": 9, "the rest": 3}, "shares_of_the_highest_filled_state_percent": {"O 2p": 97, "Ta 5d": 2, "the rest": 1}, "shares_of_the_lowest_empty_state_percent": {"Ta 5d": 86, "O 2p": 10, "the rest": 4}}, "structure": {"cell": {"a": 12.82, "b": 4.867, "c": 5.534, "beta": 103.83}, "sites": [["Ta", "8f", 0.1402, 0.2463, 0.2654], ["O", "4e", 0, 0.1031, 0.25], ["O", "8f", 0.1102, 0.4453, 0.9751], ["O", "8f", 0.2049, 0.0706, 0.6275]], "relaxed_in": "r²SCAN", "starting_structure": "a calculated one from the Open Quantum Materials Database"}, "ground_state": {"method": "r²SCAN", "program": "our DFT code", "energy_above_hull_meV_per_atom": 0, "magnetic_order": "none"}, "run_times": {"this_property": ["Our DFT code, r²SCAN single point with density of states (14 atoms, 180 k-points, 1,584-point k-mesh for the density of states): 39 s on 16 vCPUs (AMD EPYC)."]}}